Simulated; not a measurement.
{"material": "rutile TiO₂ with 2 Al for Ti and 1 O vacancy in 16 formula units, in the lowest arrangement found, as a (100) film at 0% biaxial strain", "wanted": "its permittivity, soft modes and gap, as a capacitor's dielectric", "series": ["rutile TiO₂ with 2 Al for Ti and 1 O vacancy in 16 formula units, in the lowest arrangement found, as a (hkl) film at 0% biaxial strain: the film's plane changes", "rutile TiO₂ with 2 Al for Ti and 1 O vacancy in 16 formula units, in the lowest arrangement found, as a (100) film under biaxial strain: the strain changes", "rutile TiO₂ with n times 2 Al for Ti and 1 O vacancy, in the lowest arrangement found, as a (100) film at 0% biaxial strain: the share changes"], "method": "Plane-wave PAW DFT in VASP 6.6.1 (a patched build, r10), at 0 K and without spin, in a neutral periodic cell, Ti₁₄Al₂O₃₁. It has a cutoff of 600 eV, mostly the GW potentials, a correction for Pulay stress, and 8 k-points, moved a quarter of a step off Γ. The learned potential PET-MAD relaxed all 44 distinct arrangements of the added and missing atoms, and the film keeps the stress-free cell's. It then searched for distortions from 33 shaken starts, and PBEsol relaxed its lowest minimum. The arrangements had two searches, of which the second and longer favoured symmetric ones, and replaced the first only if PBEsol put it 3 meV per formula unit lower. Each functional relaxed the atoms and the lattice itself, and went on downhill wherever a vibration at Γ was unstable, alone or with a strain, whose stiffness was taken from the learned potential. So only distortions with this cell's period were tried. The film is a bulk cell with no surfaces, which can stretch and shear out of its plane. Its strain is counted from the stress-free cell's lattice in the same functional, with the shear that its dopants' order gives it, and is positive in tension. Force constants are by central differences: along all 138 directions in PBEsol, and along the soft and polar ones (14 in r²SCAN+rVV10 and 15 in the LDA) in the others, with PBEsol's between the rest. Optical permittivities and Born charges are by perturbation theory, which VASP doesn't have for meta-GGAs. So each permittivity that is labelled r²SCAN+rVV10 has that functional's structure and forces, but PBEsol's optical part and Born charges on that structure. For fields of 1 MV/cm, the atoms are relaxed at fixed strain under the field's forces on their zero-field Born charges, with the symmetry that the field leaves. Gaps are on a finer mesh through Γ. A hybrid's is for the r²SCAN+rVV10 structure, as PBEsol's gap there plus the hybrid's change from it on a coarse mesh. The dielectric-dependent hybrid is PBE0 with its share of exact exchange set to 1 over PBEsol's mean optical permittivity there.", "definitions": "Permittivities are relative and at fixed strain, for one domain with classical ions at 0 K, and have no part from moving walls, hopping defects or carriers. a, b and c are the conventional axes of the ideal rutile structure, as this cell deforms them. Where it shears them, values along a, b and c are along the three perpendicular directions that lie nearest to them. A mean is a third of the trace. A numerical range is for every force constant being 0.1 eV/Å² stiffer or softer, and a permittivity is given as over a value where a direction that carries a dipole is too flat to resolve. The permittivity between two fields is the change in electric displacement over the change in field, each applied to the relaxed cell. An axis's soft mode is the lowest transverse vibration that gives at least a tenth of the ions' permittivity along it, or else the one that gives most. Where several give about a tenth, a slight change in the forces can change which that is. Even with no strain, a film's plane can split equal vibrations, and so their share. A negative frequency is an imaginary one. A polar distortion is one that allows a polarisation which the ions on their ideal sites wouldn't, and may be only a dopant's off-centring. Shifts are from the nearest ideal sites, less the anions' mean shift. Their polarisation has no part from the electrons, and includes that of the atoms that move around a dopant or vacancy, which isn't ferroelectricity. Space groups hold within 0.012 Å, and coordinations are Hoppe's effective ones. A cell's framework is the bonds of the cations on Ti's sites, up to 1.3 times each one's mean length. The cell counts as its phase while it keeps most of the ideal framework's bonds, gains few others, and keeps roughly its shape, so it may be tilted, distorted, or rebuilt around a dopant.", "known_errors": ["Against measurements, where the first method is judged by marks that were set beforehand. In these checks alone, a cell with any polar distortion counts as having a 1/ε of 0, since none of the measured crystals is ferroelectric.", "1/ε of rutile, anatase, SnO₂ and GeO₂ at room temperature, in r²SCAN+rVV10, PBEsol and the LDA: 7 values are off by a mean 27%, 31% and 21%, or with signs −23%, −31% and −19% (mark 20%). That misses.", "1/ε of rutile, titanates and BaZrO₃ under 50 K, in r²SCAN+rVV10, PBEsol and the LDA: 6 values are off by a mean 32%, 49% and 31%, or with signs −27%, −49% and −2.7% (mark 20%). That misses.", "1/ε between undoped oxides or their axes, in r²SCAN+rVV10, PBEsol and the LDA: 20 changes are off by 23%, 24% and 26% of their mean size (mark 50%); the sign is right in 20, 20 and 20 of 20 (mark 80%). That passes. Scored again afterwards, with each polar cell's own permittivity: 20 changes are off by 24%, 26% and 26% of their mean size; the sign is right in 20, 19 and 20 of 20.", "1/ε with doping or alloying, in rutile, perovskites and MgO, where Al in rutile has only a sign, in r²SCAN+rVV10, PBEsol and the LDA: 7 changes are off by 132%, 122% and 136% of their mean size (mark 50%); the sign is right in 8, 5 and 7 of 10 (mark 80%). That misses. Scored again afterwards, with each polar cell's own permittivity: 7 changes are off by 62%, 72% and 63% of their mean size; the sign is right in 8, 6 and 7 of 10.", "Anatase's soft mode under strain, with no measurement on strained rutile, in r²SCAN+rVV10, PBEsol and the LDA: 3 changes are off by 113%, 121% and 62% of their mean size (mark 50%); the sign is right in 3, 3 and 3 of 3 (mark 100%). That misses.", "SrTiO₃'s permittivity between ±1 MV/cm at room temperature, from a fit that is probably extrapolated, and which of two directions in rutile a field lowers more, in r²SCAN+rVV10, PBEsol and the LDA: 1 value is off by 39%, 54% and 17%, or with signs 39%, 54% and 17% (mark 30%); the sign is right in 1, 1 and 1 of 1 (mark 100%). That misses.", "Undoped oxides' soft modes at room temperature, in r²SCAN+rVV10, PBEsol and the LDA: 11 values are off by a mean 17%, 27% and 15%, or with signs −14%, −27% and −9% (mark 15%). That misses.", "Lattice constants from rutile to RuO₂, IrO₂ and SnO₂, in r²SCAN+rVV10, PBEsol and the LDA: 6 changes are off by 10%, 17% and 16% of their mean size (mark 20%); the sign is right in 6, 6 and 6 of 6 (mark 100%). That passes.", "Undoped oxides' lattice constants at room temperature, in r²SCAN+rVV10, PBEsol and the LDA: 12 values are off by a mean 0.2%, 0.3% and 1.2%, or with signs −0.2%, −0.3% and −1.2% (mark 0.5%). That passes.", "Undoped oxides' optical permittivity, which for the first method is PBEsol's on its structure, in r²SCAN+rVV10, PBEsol and the LDA: 7 values are off by a mean 15%, 16% and 15%, or with signs 15%, 16% and 15% (mark 10%). That misses.", "Undoped oxides' gaps, mostly optical ones, in HSE06, the dielectric-dependent hybrid, r²SCAN+rVV10, PBEsol and the LDA: 18 values are off by a mean 8%, 6%, 29%, 42% and 40%, or with signs −2.6%, 3.0%, −29%, −42% and −40% (mark 10%); 11 changes are off by 38%, 20%, 38%, 48% and 43% of their mean size (mark 50%); the sign is right in 10, 11, 10, 9 and 10 of 11 (mark 80%). That passes.", "Undoped rutile TiO₂ is much too soft here. Its permittivity in r²SCAN+rVV10 is about 270 along a and 440 along c, against a measured 90 and 167 at room temperature, and 115 and 251 at 4 K (Samara and Peercy). So it probably turns polar too readily with strain or dopants. In PBEsol even the stress-free crystal distorts, by its vibration at (½, ½, ¼), which the real one doesn't.", "A ferroelectric cell's permittivity is that of one frozen domain. So a dopant or strain that makes it more polar can lower it here, and yet raise it at room temperature, by bringing the Curie point nearer. No such permittivity has a check against measurements.", "A finer k-mesh moved a soft mode's force constant by up to 0.1 eV/Å² in rutile, anatase and SrTiO₃, which is about 3% of a permittivity of 100, and 30% of one of 1,000. Equivalent axes can differ by as much. Four cases were repeated whole on finer meshes, which moved their gaps by under 1%.", "In the first 63 repeats in Quantum ESPRESSO, with other potentials, PBEsol's 1/ε differed by a median 3%. Soft crystals differed more: KTaO₃'s permittivity was about 330 here and 2,500 there, and BaO's 109 and 75.", "A doped cell is one arrangement, and not an average over them. So the arrangement, and the cell's shape, can decide the sign of a change, and of a trend with the share.", "The learned potential slightly favours polar forms. Of the first 135 cells that were searched again from another seed, two ended lower, by 1 and 4 meV per formula unit. "], "doubts": ["Some of these results are doubtful; see the notes after them."], "static_permittivity_normal_to_the_film": {"PBEsol": 114, "LDA": 80.8}, "mean_static_permittivity": {"PBEsol": 169, "LDA": 199}, "principal_static_permittivities": {"PBEsol": [71.1, 153, 283], "LDA": [60.1, 102, 436]}, "optical_permittivity_along_a_b_c": {"PBEsol": [6.16, 6.16, 7.55], "LDA": [6.27, 6.27, 7.71]}, "normal to the film": {"static_permittivity's_numerical_range": {"PBEsol": [105, 124], "LDA": [77.3, 84.9]}, "permittivity_between_fields_of_±1_MV_per_cm": {"PBEsol": 107, "LDA": 76.7}, "polarisation_gained_in_each_field_uC_per_cm2": {"PBEsol": [9.63, 9.15], "LDA": [6.77, 6.63]}, "energy_stored_in_each_field_J_per_cm3": {"PBEsol": [4.68, 4.28], "LDA": [3.28, 3.23]}}, "soft_mode_along_a_b_c_per_cm": {"PBEsol": [66, 66, 66], "LDA": [84, 84, 56]}, "its_share_of_the_ions'_permittivity": {"PBEsol": [0.26, 0.26, 0.4], "LDA": [0.38, 0.38, 0.71]}, "the_cell's_lowest_and_highest_optical_vibration_per_cm": {"PBEsol": [66, 883]}, "gap_eV": {"PBEsol": 2.01, "LDA": 1.93, "HSE06": 3.51, "dielectric-dependent hybrid": 3.3}, "dielectric-dependent_hybrid's_share_of_exact_exchange": 0.149, "space_group": {"r²SCAN+rVV10": "Fmm2, whose arrangement is itself polar", "LDA": "Fmm2, whose arrangement is itself polar"}, "a_b_c_A": {"PBEsol": [4.58, 4.58, 2.933], "LDA": [4.536, 4.536, 2.912]}, "angles_deg": {"PBEsol": [90.0, 90.0, 88.9], "LDA": [90.0, 90.0, 88.9]}, "volume_per_formula_unit_A3": {"PBEsol": 30.76, "LDA": 29.96}, "mean_polar_shift_of_Ti_along_a_b_c_A": {"PBEsol": [0.036, 0.036, 0.035], "LDA": [0.034, 0.034, 0.0]}, "polarisation_of_the_ions'_shifts_by_formal_charges_uC_per_cm2": {"PBEsol": 10.4, "LDA": 7.9}, "as_a_film": {"normal_along_a_b_c": [1.0, -0.01, 0.0], "mean_stress_in_the_plane_GPa": {"PBEsol": 0.0, "LDA": 0.0}, "energy_over_the_stress-free_cell_meV_per_formula_unit": {"PBEsol": 0.0, "LDA": 0.0}}, "changes": {"from": "rutile TiO₂ with 2 Al for Ti and 1 O vacancy in 16 formula units, in the lowest arrangement found, stress-free", "1000 over the mean static permittivity": {"PBEsol": 0.1, "LDA": 0.0, "methods_agree_on_the_sign": "too close to tell"}, "the gap, in eV": {"PBEsol": 0.0, "LDA": 0.0, "HSE06": 0.0, "dielectric-dependent hybrid": 0.0, "methods_agree_on_the_sign": "too close to tell"}}, "notes_on_the_results": {"doubts": ["The functionals end in different space groups, which adds to their differences.", "In r²SCAN+rVV10 the cell is polar, so its permittivity may be a frozen ferroelectric's, and far from that at room temperature."]}, "run_times": ["a search with the learned potential PET-MAD, 2 runs (47 atoms): 153 to 302 s each on 16 vCPUs (AMD EPYC).", "a search with the learned potential PET-MAD (47 atoms): 489 s on 32 vCPUs (AMD EPYC).", "PBEsol relaxation in VASP, 7 runs (47 atoms): 439 to 1,021 s each on 32 vCPUs (AMD EPYC, Intel Xeon).", "PBEsol forces on displaced atoms in VASP, 36 runs (47 atoms): 895 to 2,629 s each on 32 vCPUs (AMD EPYC, Intel Xeon).", "r²SCAN+rVV10 relaxation in VASP, 4 runs (47 atoms): 1,513 to 1,825 s each on 32 vCPUs (AMD EPYC, Intel Xeon).", "PBEsol permittivity and Born charges by perturbation theory in VASP, 3 runs (47 atoms): 2,310 to 4,740 s each on 32 vCPUs (AMD EPYC).", "r²SCAN+rVV10 forces on displaced atoms in VASP, 12 runs (47 atoms): 807 to 1,734 s each on 32 vCPUs (AMD EPYC, Intel Xeon).", "r²SCAN+rVV10 relaxation under constant forces in VASP, 3 runs (47 atoms): 997 to 2,504 s each on 32 vCPUs (AMD EPYC, Intel Xeon).", "r²SCAN+rVV10 levels on a fine mesh in VASP (47 atoms): 787 s on 32 vCPUs (Intel Xeon).", "PBEsol relaxation under constant forces in VASP, 2 runs (47 atoms): 934 to 1,037 s each on 32 vCPUs (AMD EPYC).", "PBEsol levels on a fine mesh in VASP, 3 runs (47 atoms): 439 to 832 s each on 32 vCPUs (AMD EPYC, Intel Xeon).", "LDA relaxation in VASP, 2 runs (47 atoms): 896 to 993 s each on 32 vCPUs (AMD EPYC).", "LDA forces on displaced atoms in VASP, 6 runs (47 atoms): 435 to 1,333 s each on 32 vCPUs (AMD EPYC, Intel Xeon).", "LDA permittivity and Born charges by perturbation theory in VASP (47 atoms): 2,108 s on 32 vCPUs (AMD EPYC).", "LDA relaxation under constant forces in VASP, 2 runs (47 atoms): 409 to 700 s each on 32 vCPUs (AMD EPYC).", "LDA levels on a fine mesh in VASP (47 atoms): 428 s on 32 vCPUs (AMD EPYC).", "HSE06 single point in VASP, 2 runs (47 atoms): 1,633 to 2,133 s each on 32 vCPUs (AMD EPYC).", "dielectric-dependent hybrid single point in VASP (47 atoms): 1,617 s on 32 vCPUs (AMD EPYC)."]}